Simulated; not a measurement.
{"formula": "PdTi3S6", "space_group": "R-3", "property": "optical response and colour of a metal", "method": {"name": "r²SCAN", "program": "dft", "known_error": "In our tests on 21 metals, its reflectance near 633 nm missed the measured one by 4 percentage points in the median, but by 19 to 28 in copper, TiN and AuAl₂, and in an earlier test by 38 in VN."}, "notes": ["The spectrum is that of independent particles, without local fields or spin–orbit coupling. The free electrons' damping isn't calculated, but taken as 0.1 eV. The transitions between bands are smeared by 0.1 eV, and their lifetimes, which would smooth peaks and dips, are left out.", "A reflectance is a flat surface's at normal incidence, and the colour is that of its mirror reflection in daylight. They and ε are means over polarisations. The film is free-standing and has that mean ε, and the sunlight is AM1.5G. The sphere is far smaller than the wavelength, and a value for a range is a mean over photon energy. The dip is the lowest clear local minimum from 390 to 750 nm, and its place is only rough.", "The lowest plasmon is taken as the first energy at which ε₁ rises through zero with an ε₂ under 2, or under 5 if that zero is sharp. The strongest peak of energy loss can lie far higher. Over 8 eV ε₁ often grazes zero, so the plasmon can be many eV wide, and another zero could have counted. Its energy hasn't been tested against measurement."], "structure": {"cell": {"a": 5.938, "c": 17.775}, "sites": [["Pd", "3a", 0, 0, 0], ["Ti", "3b", 0, 0, 0.5], ["Ti", "6c", 0, 0, 0.1708], ["S", "18f", 0.0018, 0.335, 0.0868]], "relaxed_in": "r²SCAN", "starting_structure": "a calculated one from the Alexandria database"}, "values": {"unscreened_plasma_energy_of_free_electrons_eV": 1.84, "least_unscreened_plasma_energy_over_polarisations_eV": 1.6, "polarisation_of_plasmon_and_onset": "along c", "lowest_plasmon_eV": 20.72, "interband_onset_eV": null, "reflectance_percent": {"450 nm": 33, "550 nm": 38, "633 nm": 42, "650 nm": 41}, "permittivity_at_633_nm": {"ε1": 5.5, "ε2": 13}, "dip_in_reflectance": {"wavelength_nm": 470, "reflectance_percent": 31}, "interband_ε2": {"0.5 eV": 29, "0.75 eV": 24, "1 eV": 23, "1.25 eV": 15, "1.5 eV": 11, "2 eV": 13, "3 eV": 11, "5 eV": 7.9}, "colour_CIELAB": {"L*": 68, "a*": 5, "b*": 7, "C*": 8}, "sunlight_absorbed_by_an_opaque_piece_percent": 58, "daylight_through_a_10_nm_film_percent": 40, "width_of_hyperbolic_range_eV": 0.0, "absorption_of_a_small_sphere_in_water_um2_per_um3": {"400 to 700 nm": 16, "700 to 1350 nm": 8.1}, "mean_interband_ε2_from_800_to_2500_nm": 20}, "ground_state": {"method": "r²SCAN", "program": "dft", "energy_above_hull_meV_per_atom": 0, "magnetic_order": "none"}, "notes_on_the_results": {"notes": ["The free electrons' plasma energy is 1.84 eV (1.6 across c and 2.2 along c). The plasmon is given for light polarised along c, where the crystal conducts best. That polarisation's ε₁ first rises through zero at 1.26 eV, but with an ε₂ of 12 that is too damped to count as a plasmon. The lowest zero that is sharp, or has little loss, is the plasmon at 20.72 eV.", "Up to 8 eV, the mean ε₂ of the transitions between bands has local peaks of 13 at 2.0 eV and 11 at 3.0 eV. For light polarised along c, the ε₂ of the transitions between bands is already over 1 at 0.3 eV, the lowest energy that is looked at, so no onset is given. A clear window, in which it stays under 1 just above the plasmon, is looked for only where the plasmon lies under 5 eV.", "At 633 nm, depending on the polarisation, it reflects 43% across c and 41% along c, a contrast of 2 points.", "Between 0.5 and 5 eV, a small sphere of it in water absorbs with its most prominent peak at 2.30 eV, where its cross-section for each volume is 19 μm² per μm³ and ε is 1.4 + 5.8i for the polarisation that absorbs most. By 5 eV that cross-section has risen further, to 51. The sphere's plasmon needs ε₁ near −3.5 and a small ε₂.", "From 0.33 eV to 1.25 eV, ε₁ is negative for one polarisation and positive for another, and that is the widest of several such stretches. But to count as hyperbolic it has to be larger in size than ε₂ in both, and no such range is 0.05 eV wide. Within that stretch it comes nearest at 1.05 eV, where ε is 4.8 + 23i across c and −3.9 + 18i along c."]}, "run_times": {"this_property": ["r²SCAN single point with independent-particle optics (10 atoms, 432 k-points, 120 bands, k·p interpolation between the k-points): 94 s on 4 vCPUs (AMD EPYC)."]}}